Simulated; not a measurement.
{"material": "amorphous SiO₂/largely crystalline HfO₂ with an oxide layer of 50% Al and 50% Sc", "family": "dipole layers between amorphous silica and largely crystalline hafnia", "design": {"dopant": "Sc", "codopant": "Al", "share": 50}, "added_cations_1e14_per_cm2": {"Al": 3.63, "Sc": 3.63}, "method": "Learned potentials made this structure. NEP89 quenched the two films, and PET-MAD relaxed them, and then, with every mass set to 25 u, melted the middle of the stack at 5000 K, held it at 3200 K for 4.5 ps, cooled it to 1400 K in 9 ps and then to 100 K, and relaxed it. r²SCAN at 500 eV (PAW, Γ point, dipole correction) then relaxed it for up to 12 steps, towards 0.12 eV/Å. Atoms tagged 0 stayed where the potentials put them, and those tagged 2 moved as one body. The undoped stacks' and crystalline oxides' values were calculated beforehand in the DFT code, with the same PAW files. A threshold shift is the vacuum step of a blank, which is the same stack with a layer of HfO₂, less this stack's.", "check_against_measurements": "This method missed its check: for six elements, differences between mean shifts were 0.32 V off, where 0.25 was allowed and predicting no change gives 0.44. That supports a large change's direction, and not its size. The other quantities are unchecked. Measured with Al alone, in other stacks: +40 mV for each 10¹⁴/cm² (Suarez-Segovia et al., IEEE Electron Device Letters), and +0.12 V for 0.56 nm of its oxide (Zheng et al., IEEE Transactions on Electron Devices, 2022). Measured with Sc alone, in other stacks: −0.05 V for a whole film of its oxide, with fixed charge taken out (Adachi et al., ECS Transactions 11(4), 157, 2007).", "limits": "There is no silicon channel, gate metal or fixed charge, and the layer was put at the interface by hand. The potentials have no explicit long-range electrostatics. PET-MAD's energies favour large dipoles more than r²SCAN's do, so it probably exaggerates differences between layers. The slab's free faces can set its gap. The melt's height is fixed by an assumed volume for each oxide, which the added thickness mostly repeats.", "note": "This is one small glass. Its step scatters from glass to glass by 0.6 to 1.2 V, depending on the layer, so only the mean of many is a prediction. A state's shares are as the DFT code divides it among the atoms, and another division would give other shares.", "zero_of_the_shifts": "The blank only adds HfO₂ to HfO₂, which should shift nothing, yet its vacuum step lies 0.26 ± 0.05 V from that of the stack with no layer, for an unknown cause. So the zero of these shifts is unsure by about that much, and those from the blank were mostly more negative than the measured ones. This layer's mean shift is negative from the blank and positive from the stack with no layer, so the calculation doesn't show which way it moves a threshold.", "threshold_shift_of_all_cells_V": {"mean": -0.108, "standard_error": 0.071, "cells": 127, "mean_from_the_stack_with_no_layer": 0.156}, "r2SCAN": {"vacuum_step_hafnia_less_silica_eV": -1.009, "slab_gap_eV": 4.165, "highest_filled_state_shares": {"O": 0.96, "Si": 0.0, "Hf": 0.04, "Al": 0.0, "Sc": 0.0}, "lowest_empty_state_shares": {"O": 0.32, "Si": 0.0, "Hf": 0.37, "Al": 0.0, "Sc": 0.31}, "threshold_shift_V": -0.635, "largest_force_left_eV_per_angstrom": 0.115, "dopants": {"Al": {"effective_coordination_number": 4.0, "oxygen_bond_angstrom": 1.797, "share_of_its_oxygens_on_Si": 0.53, "share_of_its_oxygens_on_Hf": 0.47}, "Sc": {"effective_coordination_number": 5.34, "oxygen_bond_angstrom": 2.092, "share_of_its_oxygens_on_Si": 0.2, "share_of_its_oxygens_on_Hf": 0.8}}, "Si_O_Si_bridges": 42, "oxygens_on_one_Si": 12, "O_O_bonds": 0}, "structure_from_the_learned_potentials": {"cell_angstrom": [10.5, 10.5, 28.0], "elements": "O Si Si O O Si Si O O Si O O Si O O O O O Si O O O O O O O O O Si O O Si O O O Si Si O O O Si O O O Si O O Si O O Si Si Si O Si O O O O Si O O Si Si Si O Si Si O O O O O O Hf O Hf Hf O O O O Hf Hf O Hf O O O O O O Hf Hf O O Hf Hf O O Hf O O Hf Hf O O O O Hf Hf O O Hf O O Hf O O O O O Hf O O Hf O Hf O Hf O O O O Hf O O O Hf O O O O Hf Al O O O O Sc O Al Sc O O O Sc Al O Sc O O Al O", "tags": "01110100000101101000111101010101000000001111011110100011100101011101100111221122212122111222121122112212222111121121112212121211122222121122112111111111111111111111", "positions_angstrom": [[0.079, 10.281, 7.392], [8.488, 4.395, 10.889], [6.904, 6.459, 9.911], [1.067, 3.563, 9.571], [1.404, 2.57, 7.188], [7.003, 3.655, 8.722], [5.028, 10.358, 6.756], [2.867, 2.865, 5.078], [10.083, 4.404, 7.412], [9.795, 4.608, 5.8], [2.537, 8.238, 8.16], [8.477, 3.662, 9.432], [1.362, 2.436, 5.567], [7.166, 9.315, 13.518], [8.956, 9.417, 9.545], [9.0, 10.304, 5.233], [5.476, 10.08, 10.9], [5.268, 10.115, 8.335], [1.043, 3.939, 7.988], [8.203, 4.44, 5.449], [0.902, 9.017, 9.917], [5.738, 6.294, 11.047], [1.403, 2.373, 12.16], [10.358, 10.352, 11.982], [4.459, 1.349, 6.453], [3.88, 4.157, 14.265], [0.972, 0.906, 5.176], [4.28, 8.093, 9.82], [0.024, 10.211, 5.755], [0.765, 6.896, 12.641], [4.045, 9.175, 6.223], [6.338, 2.497, 11.326], [6.815, 3.069, 7.232], [0.403, 8.743, 5.233], [2.076, 5.134, 7.593], [9.358, 0.05, 8.444], [3.682, 5.298, 7.815], [0.218, 3.483, 5.04], [10.279, 6.094, 5.35], [7.656, 1.917, 5.113], [4.265, 6.642, 10.493], [2.585, 6.724, 15.318], [8.296, 6.005, 10.639], [5.292, 0.6, 13.738], [0.621, 7.326, 5.973], [3.863, 5.48, 9.421], [4.795, 2.285, 11.78], [5.511, 9.119, 9.612], [6.746, 8.0, 9.383], [2.228, 7.192, 5.763], [4.038, 7.258, 15.854], [4.264, 2.882, 5.924], [7.805, 0.562, 5.978], [8.265, 0.832, 7.523], [10.255, 10.029, 10.461], [6.213, 2.605, 9.694], [6.601, 5.267, 8.786], [6.435, 10.212, 5.974], [4.238, 3.925, 7.181], [1.699, 6.299, 11.515], [4.31, 6.599, 7.062], [1.227, 6.538, 9.963], [3.308, 7.849, 6.772], [0.853, 3.528, 11.158], [1.149, 7.8, 8.873], [10.16, 0.941, 9.589], [7.058, 3.302, 5.661], [6.936, 0.423, 13.467], [3.236, 6.752, 11.728], [5.545, 3.432, 5.045], [0.199, 7.421, 7.558], [9.874, 4.006, 11.6], [4.461, 7.332, 19.396], [4.186, 3.823, 19.41], [4.226, 3.817, 21.434], [0.345, 3.82, 22.909], [9.01, 9.954, 15.35], [1.029, 5.79, 18.898], [5.642, 5.572, 20.952], [3.112, 5.566, 21.146], [2.786, 0.315, 22.957], [1.809, 10.164, 18.278], [6.89, 2.066, 22.535], [8.559, 6.52, 16.963], [8.364, 5.567, 21.147], [6.891, 9.065, 22.535], [6.604, 6.182, 14.137], [6.43, 3.608, 18.376], [2.771, 1.817, 14.248], [8.036, 7.315, 22.959], [5.595, 3.82, 22.907], [5.639, 2.07, 20.949], [4.928, 2.159, 18.629], [1.641, 9.064, 22.536], [9.978, 3.915, 19.339], [8.606, 4.555, 16.296], [1.641, 5.566, 22.537], [4.228, 7.317, 21.436], [9.767, 7.006, 18.62], [10.328, 9.606, 16.812], [1.641, 2.066, 22.535], [0.345, 0.319, 22.908], [9.874, 8.939, 14.033], [9.478, 3.817, 21.435], [9.477, 7.318, 21.435], [0.344, 7.321, 22.911], [0.39, 2.07, 20.951], [0.11, 1.022, 14.969], [4.279, 0.311, 19.264], [2.674, 4.738, 16.263], [5.172, 5.568, 18.753], [3.113, 9.066, 21.147], [5.864, 1.527, 16.92], [0.758, 7.616, 14.474], [8.036, 0.315, 22.957], [3.761, 3.094, 16.909], [4.509, 2.108, 15.334], [3.057, 10.278, 12.525], [2.786, 7.313, 22.959], [3.112, 2.068, 21.146], [1.731, 7.689, 19.039], [8.363, 9.067, 21.147], [7.334, 2.994, 16.753], [2.787, 3.816, 22.96], [1.126, 2.133, 17.276], [9.477, 0.317, 21.434], [9.036, 2.087, 17.208], [10.337, 2.059, 18.796], [9.659, 0.264, 19.347], [4.226, 0.317, 21.434], [5.594, 0.321, 22.907], [0.392, 5.571, 20.952], [8.363, 2.068, 21.145], [5.594, 7.32, 22.91], [3.389, 8.976, 18.803], [0.391, 9.07, 20.951], [0.822, 4.763, 17.167], [3.603, 0.372, 16.09], [6.892, 5.566, 22.536], [5.642, 9.07, 20.952], [7.792, 8.202, 15.889], [6.814, 6.254, 17.912], [8.037, 3.816, 22.959], [1.542, 0.354, 16.363], [5.502, 4.973, 14.638], [2.975, 5.559, 18.085], [4.892, 8.1, 14.721], [7.772, 0.992, 14.732], [6.173, 3.421, 15.112], [3.756, 9.789, 14.388], [10.144, 6.719, 15.718], [6.722, 7.87, 14.46], [0.172, 9.04, 18.762], [3.886, 8.312, 17.024], [4.733, 5.789, 16.155], [7.176, 1.274, 12.092], [10.366, 3.388, 15.996], [2.372, 3.397, 13.465], [1.846, 9.413, 14.767], [1.188, 0.513, 13.214], [1.307, 4.027, 14.752], [7.208, 3.826, 11.745], [4.482, 0.562, 11.928], [1.865, 4.664, 11.842]]}, "structure_after_r2SCAN": {"cell_angstrom": [10.5, 10.5, 28.0], "elements": "O Si Si O O Si Si O O Si O O Si O O O O O Si O O O O O O O O O Si O O Si O O O Si Si O O O Si O O O Si O O Si O O Si Si Si O Si O O O O Si O O Si Si Si O Si Si O O O O O O Hf O Hf Hf O O O O Hf Hf O Hf O O O O O O Hf Hf O O Hf Hf O O Hf O O Hf Hf O O O O Hf Hf O O Hf O O Hf O O O O O Hf O O Hf O Hf O Hf O O O O Hf O O O Hf O O O O Hf Al O O O O Sc O Al Sc O O O Sc Al O Sc O O Al O", "tags": "01110100000101101000111101010101000000001111011110100011100101011101100111221122212122111222121122112212222111121121112212121211122222121122112111111111111111111111", "positions_angstrom": [[0.079, 10.281, 7.392], [8.448, 4.412, 10.878], [6.889, 6.468, 9.892], [1.036, 3.564, 9.552], [1.404, 2.57, 7.188], [6.985, 3.664, 8.717], [5.028, 10.358, 6.756], [2.867, 2.865, 5.078], [10.083, 4.404, 7.412], [9.795, 4.608, 5.8], [2.537, 8.238, 8.16], [8.454, 3.665, 9.429], [1.362, 2.436, 5.567], [7.109, 9.296, 13.51], [8.943, 9.403, 9.522], [9.0, 10.304, 5.233], [5.464, 10.094, 10.892], [5.268, 10.115, 8.335], [1.043, 3.939, 7.988], [8.203, 4.44, 5.449], [0.886, 8.997, 9.914], [5.734, 6.296, 11.039], [1.328, 2.349, 12.067], [10.316, 10.302, 11.979], [4.459, 1.349, 6.453], [3.822, 4.171, 14.168], [0.972, 0.906, 5.176], [4.266, 8.095, 9.834], [0.024, 10.211, 5.755], [0.713, 6.889, 12.561], [4.045, 9.175, 6.223], [6.307, 2.502, 11.307], [6.815, 3.069, 7.232], [0.403, 8.743, 5.233], [2.076, 5.134, 7.593], [9.358, 0.05, 8.444], [3.682, 5.298, 7.815], [0.218, 3.483, 5.04], [10.279, 6.094, 5.35], [7.656, 1.917, 5.113], [4.258, 6.638, 10.492], [2.487, 6.662, 15.203], [8.278, 6.02, 10.618], [5.238, 0.554, 13.667], [0.621, 7.326, 5.973], [3.864, 5.476, 9.418], [4.765, 2.294, 11.76], [5.496, 9.125, 9.616], [6.725, 8.008, 9.374], [2.228, 7.192, 5.763], [3.937, 7.193, 15.746], [4.264, 2.882, 5.924], [7.805, 0.562, 5.978], [8.265, 0.832, 7.523], [10.232, 10.002, 10.455], [6.183, 2.618, 9.678], [6.586, 5.276, 8.767], [6.435, 10.212, 5.974], [4.238, 3.925, 7.181], [1.69, 6.285, 11.484], [4.31, 6.599, 7.062], [1.242, 6.517, 9.929], [3.308, 7.849, 6.772], [0.792, 3.53, 11.124], [1.149, 7.794, 8.867], [10.156, 0.924, 9.596], [7.058, 3.302, 5.661], [6.886, 0.402, 13.421], [3.228, 6.718, 11.727], [5.545, 3.432, 5.045], [0.199, 7.421, 7.558], [9.838, 4.049, 11.586], [4.375, 7.179, 19.233], [4.118, 3.668, 19.267], [4.145, 3.655, 21.293], [0.263, 3.658, 22.768], [8.911, 9.891, 15.313], [0.924, 5.629, 18.76], [5.56, 5.41, 20.81], [3.031, 5.404, 21.005], [2.705, 0.153, 22.816], [1.708, 10.047, 18.218], [6.808, 1.904, 22.394], [8.469, 6.364, 16.82], [8.282, 5.405, 21.005], [6.809, 8.903, 22.394], [6.619, 6.13, 14.169], [6.36, 3.425, 18.208], [2.787, 1.807, 14.015], [7.954, 7.153, 22.817], [5.514, 3.658, 22.765], [5.558, 1.908, 20.808], [4.829, 2.011, 18.453], [1.56, 8.902, 22.395], [9.913, 3.758, 19.192], [8.539, 4.374, 16.188], [1.559, 5.404, 22.396], [4.146, 7.155, 21.294], [9.665, 6.853, 18.477], [10.295, 9.436, 16.676], [1.559, 1.904, 22.393], [0.264, 0.157, 22.767], [9.728, 8.873, 13.982], [9.397, 3.655, 21.293], [9.396, 7.156, 21.294], [0.263, 7.159, 22.77], [0.309, 1.908, 20.81], [0.086, 0.984, 14.912], [4.187, 0.166, 19.122], [2.573, 4.661, 16.142], [5.091, 5.415, 18.613], [3.032, 8.904, 21.005], [5.753, 1.386, 16.741], [0.641, 7.586, 14.394], [7.955, 0.153, 22.816], [3.673, 3.022, 16.766], [4.432, 2.08, 15.182], [3.018, 10.231, 12.433], [2.704, 7.151, 22.818], [3.031, 1.906, 21.004], [1.629, 7.538, 18.896], [8.281, 8.905, 21.005], [7.278, 2.8, 16.593], [2.705, 3.654, 22.819], [1.077, 2.022, 17.2], [9.395, 0.155, 21.292], [8.975, 1.879, 17.085], [10.264, 1.892, 18.679], [9.56, 0.097, 19.213], [4.144, 0.155, 21.292], [5.513, 0.159, 22.766], [0.31, 5.409, 20.811], [8.282, 1.906, 21.004], [5.513, 7.158, 22.769], [3.283, 8.83, 18.707], [0.31, 8.908, 20.809], [0.713, 4.659, 17.013], [3.475, 0.35, 15.934], [6.81, 5.404, 22.395], [5.56, 8.908, 20.81], [7.719, 8.155, 15.868], [6.749, 6.083, 17.795], [7.955, 3.654, 22.818], [1.466, 0.225, 16.309], [5.452, 4.942, 14.582], [2.866, 5.415, 17.978], [4.828, 8.012, 14.623], [7.711, 0.991, 14.687], [6.092, 3.37, 15.006], [3.686, 9.705, 14.294], [10.022, 6.594, 15.551], [6.672, 7.832, 14.434], [0.067, 8.878, 18.64], [3.724, 8.294, 16.864], [4.644, 5.743, 16.09], [7.149, 1.279, 12.066], [10.302, 3.225, 15.868], [2.345, 3.4, 13.337], [1.764, 9.372, 14.634], [1.181, 0.526, 13.15], [1.246, 3.914, 14.637], [7.173, 3.836, 11.729], [4.435, 0.568, 11.901], [1.838, 4.644, 11.808]]}, "run_times": ["melt and quench of 2 cells with the learned potential PET-MAD, 64 runs (164 atoms): 2,060 to 5,225 s each on 4 vCPUs (AMD EPYC, Intel Xeon).", "r²SCAN relaxation, 128 runs (164 atoms): 98 to 963 s each on 16 vCPUs (AMD EPYC, Intel Xeon).", "HSE06 single point, 4 runs (164 atoms): 377 to 1,376 s each on 16 vCPUs (AMD EPYC, Intel Xeon)."]}